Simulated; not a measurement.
{"formula": "CaZn5", "space_group": "Cmcm", "property": "plasma frequency and Fermi velocity", "method": {"name": "r²SCAN", "program": "The DFT code and BoltzTraP2 26.3.1", "known_error": "In our tests on 28 metals, its plasma frequencies missed the measured ones by 13% in the median and were mostly too high, most of all in the magnets Fe and FeSn, at 1.7 and 2.6 times the measured."}, "notes": ["BoltzTraP2 interpolated the bands from 1110 irreducible k-points. The sums over the Fermi surface are at 300 K, without spin–orbit coupling. The plasma frequency is Drude's, unscreened. All electrons are taken to have one mean free path λ, which isn't calculated. Correlations that make electrons heavier are left out."], "caution": "The crystal's structure or ground state is in some doubt; see the notes after the results.", "values": {"plasma_frequency_eV": 4.69, "rms_fermi_velocity_1e5_m_per_s": 6.56, "resistivity_times_mean_free_path_1e-16_ohm_m2": 15.9, "lowest_plasma_frequency_eV": 4.29, "highest_plasma_frequency_eV": 4.91, "resistivity_times_mean_free_path_along_best_axis_1e-16_ohm_m2": 14.9, "resistivity_times_mean_free_path_along_worst_axis_1e-16_ohm_m2": 17.4}, "structure": {"cell": {"a": 9.964, "b": 8.39, "c": 5.093}, "sites": [["Ca", "4c", 0, 0.181, 0.25], ["Zn", "4c", 0, 0.5663, 0.25], ["Zn", "8e", 0.2795, 0, 0], ["Zn", "8g", 0.1836, 0.7699, 0.25]], "relaxed_in": "r²SCAN", "starting_structure": "a calculated one from the Alexandria database"}, "ground_state": {"method": "r²SCAN", "program": "dft", "energy_above_hull_meV_per_atom": 18, "magnetic_order": "none"}, "notes_on_the_results": {"notes": ["The plasma frequency is 4.91 eV along b, 4.85 along c and 4.29 along a, with a root mean square of 4.69. On their own k-mesh, these sums have 0.35 states per eV and atom at the Fermi level.", "The resistivity times λ is 14.9 × 10⁻¹⁶ Ω m² along b, 15.5 along c and 17.4 along a, with a harmonic mean of 15.9.", "The remaining notes are on the crystal's structure and ground state.", "The crystal lies 18 meV per atom above another structure of this formula, one from the Materials Project in space group P6/mmm."]}, "run_times": {"this_property": ["r²SCAN single point with band energies, 7 runs (12 atoms, 200 k-points): from 11 s (bands at 75 k-points) to 46 s (bands at 1,110 k-points) on 16 vCPUs (Intel Xeon), summing to 2.9 min.", "BoltzTraP2, band interpolation and Boltzmann transport, 4 runs (12 atoms, 6 bands): from 7 s (425 irreducible k-points) to 11 s (1,110 irreducible k-points) on 4 vCPUs (AMD EPYC), summing to 34 s.", "Together these used 49 vCPU-minutes."]}}